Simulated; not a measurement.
{"formula": "RbK2Cu3P2", "space_group": "R-3m", "property": "relaxed structure and formation energy", "method": {"name": "r²SCAN", "program": "dft", "known_error": "On compounds other than oxides and halides in our tests, it missed measured formation enthalpies by 0.06 eV per atom and volumes by 1.6% on average. Its competing phases and elements may have used any of our builds. Put on one zero, their energies agreed within 0.13 meV per atom in nine of ten, but about one magnetic run in fifty ended in another state."}, "notes": ["A learned potential took the relaxation's first steps, and DFT finished it. No distortion of lower symmetry was looked for, except any that an order of spins or orbitals brings, so the crystal may be unstable against one.", "The hull is built from a list of measured and predicted phases of these elements, in the same method. Most of those were relaxed by a learned potential and then loosely by DFT, which in a few left the potential's cell as it was.", "In our tests the cohesive energies of 22 transition metals missed by 0.4 eV per atom on average, and a compound carries its elements' errors in proportion.", "The formation energy is relative to bcc Rb, bcc K, fcc Cu and black P (measured enthalpies usually start from red P or else from white P, which lies higher).", "Our list of phases has no other structure of this formula, so none was compared.", "The gap in r²SCAN is typically 20 to 30% too narrow, by our tests."], "structure": {"cell": {"a": 5.714, "c": 20.111}, "sites": [["Rb", "3a", 0, 0, 0], ["K", "6c", 0, 0, 0.4089], ["Cu", "9d", 0.5, 0, 0.5], ["P", "6c", 0, 0, 0.2416]], "relaxed_in": "r²SCAN", "before_relaxation": {"source": "a calculated one, made by putting other elements into a structure from the Materials Project or the Crystallography Open Database and relaxing it with the learned potential PET-OMat", "space_group": "R-3m", "cell": {"a": 5.786, "c": 20.153}, "sites": [["Rb", "3a", 0, 0, 0], ["K", "6c", 0, 0, 0.4091], ["Cu", "9d", 0.5, 0, 0.5], ["P", "6c", 0, 0, 0.2418]]}}, "values": {"formation_energy_eV_per_atom": -0.421, "energy_above_hull_meV_per_atom": 0, "cohesive_energy_eV_per_atom": 3.03, "band_gap_eV": 1.46, "gap_is_direct": false, "least_direct_gap_eV": 1.51, "density_g_per_cm3": 3.65, "volume_Å3_per_atom": 23.69, "magnetic_order": "none", "dimensions_of_bonding": 3, "is_polar": false, "nearest_neighbours_Å": {"Cu–P": 2.23, "K–P": 3.31, "Rb–K": 3.63}, "neighbours": {"Rb": "6 K at 3.63 Å, 6 Cu at 3.74 Å and 6 P at 3.78 Å [RbP₆ octahedron, angles 82 to 98°]", "K": "4 P (3 at 3.31 and 1 at 3.36 Å), 6 Cu at 3.39 Å and 3 Rb at 3.63 Å", "Cu": "2 P at 2.23 Å (180° apart), 4 Cu at 2.86 Å, 4 K at 3.39 Å and 2 Rb at 3.74 Å", "P": "3 Cu at 2.23 Å, 4 K (3 at 3.31 and 1 at 3.36 Å) and 3 Rb at 3.78 Å"}, "shortest_distances_of_other_pairs_Å": {"K–K": 3.66}, "lowest_mixture_of_other_formulas": [{"formula": "K3Cu3P2", "space_group": "R-3m", "share_of_atoms": 0.667, "formation_energy_eV_per_atom": -0.417, "structure_is_from": "the Materials Project"}, {"formula": "Rb3Cu3P2", "space_group": "R-3m", "share_of_atoms": 0.333, "formation_energy_eV_per_atom": -0.383, "structure_is_by_analogy": true}], "energy_above_that_mixture_meV_per_atom": -15}, "notes_on_the_results": {"notes": ["The relaxed crystal is itself among the listed phases, one from OQMD.", "No moments survive from a start with parallel spins.", "The band gap is indirect, from the zone-boundary point k = (0, 0, 1.5) to the zone-boundary point k = (0, 0.5, 1). The least direct gap lies at the zone-boundary point k = (0, 0, 1.5). Here k is in the reciprocal axes of the conventional cell."]}, "run_times": {"relaxation_and_ground_state": ["The learned potential PET-MAD, first guess at the structure, which DFT may not use (8 atoms): 10 s on 4 vCPUs (AMD EPYC).", "r²SCAN single point, 2 runs (8 atoms): 7 s (245 k-points) and 10 s (4×4×4 k-mesh, spin-polarised) on 4 vCPUs (AMD EPYC).", "r²SCAN relaxation (8 atoms, 4×4×4 k-mesh, 5 steps): 7 s on 4 vCPUs (AMD EPYC).", "r²SCAN single point with band energies, 2 runs (8 atoms, 4×4×4 k-mesh): 8 s (bands at 17 k-points) and 12 s (bands at 51 k-points) on 4 vCPUs (AMD EPYC).", "Together these used 3.6 vCPU-minutes."]}}